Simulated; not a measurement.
{"material": "amorphous Ge₄₁S₅₉", "nominal_atomic_percent": {"Ge": 41.0, "S": 59.0}, "how_its_cells_were_made": "A learned potential (a NEP) cooled 6 melts of about 100 atoms (starting temperature 1200 K) at 0.7 K/ps, under 0.3 GPa, and another, PET-MAD, annealed them. VASP, in r²SCAN+rVV10 without spin, then relaxed each glass's atoms and volume at 0 K. The melts were cooled under a load, which was chosen to bring six trial glasses near their measured densities. So fast a quench leaves more disorder than a real glass has, and the composition may really crystallise or unmix.", "cells": 6, "density": {"method": "The volume that VASP's r²SCAN+rVV10 gave after the learned potential's quench.", "known_error": "It was about 4% under the measured density in 32 chalcogenide glasses and films.", "g_per_cm3": 3.17}, "thermal_conductivity": {"method": "Calculated by the harmonic theory of Allen and Feldman, in r²SCAN+rVV10 without spin, by our plane-wave PAW DFT code. That relaxed each cell's atoms again at its volume, to 0.003 eV/Å, and found its force constants by perturbation theory, at 300 eV and Γ. They were interpolated to 4×4×4 wavevectors, with the long-ranged forces of the Born charges. A mode's diffusivity sums its couplings to the others by the heat flux, and we gave that sum's delta function a Gaussian's standard deviation of 0.57 to 0.59 meV, which is four spacings of the lower half of the modes. The modes have Bose–Einstein statistics, and the structure is frozen at every temperature. Anharmonicity, the long free paths of sound waves, any electrons' heat and a film's interfaces are left out.", "known_error": "It usually reads low, and it failed its check on changes. For about 35 chalcogenide glasses and films at room temperature, it gave a median of about 0.75 of the measured value, and 0.6 to 1.15 for eight in ten. Most bulk selenides read about 0.7, as did Ge₂Sb₂Te₅, the best-measured film, while one laboratory's films and two Te-rich glasses mostly read high. It followed the changes among bulk Ge–Ga–Se glasses, but among like tellurides it did worse than assuming none. Other temperatures are unchecked, and many such glasses soften or crystallise below 600 K.", "numerical_tests": "In tests on about ten chalcogenide cells, another k-point moved the value at 300 K by up to 4%, and the recommended 500 eV by about 1% at most. Leaving out the Born charges' forces lowered it by 2 to 6%. VASP's force constants, with our own sum, gave 7% more in one cell. Twice the atoms moved GeSe₂'s by −1 ± 3%.", "at_300_k_w_per_m_k": 0.226, "its_standard_error_over_the_cells": 0.006, "by_cell_at_300_k_w_per_m_k": {"1": 0.22, "2": 0.248, "3": 0.211, "4": 0.233, "5": 0.23, "6": 0.213}, "thermal_diffusivity_at_300_k_mm2_per_s": 0.154, "by_temperature_w_per_m_k": {"100 K": 0.18, "150 K": 0.203, "200 K": 0.215, "250 K": 0.222, "300 K": 0.226, "400 K": 0.23, "500 K": 0.233, "600 K": 0.234}}, "minimum_thermal_conductivity": {"method": "Cahill and Pohl's formula, for comparison, with the speeds of sound from Voigt's averages of VASP's r²SCAN+rVV10 elastic constants. For those a learned potential proposed how the ions follow a strain.", "known_error": "It reads high. For about 35 chalcogenides, the value at 300 K was a median 1.3 times the measured one, and 1.1 to 2.1 for eight in ten. Such cells' Young's moduli average about 14% under the measured ones, so the speeds are probably a little low.", "longitudinal_and_transverse_speeds_km_per_s": [3.07, 1.74], "at_300_k_w_per_m_k": 0.41, "at_high_temperature_w_per_m_k": 0.42}, "thermodynamics": {"method": "Our harmonic sums over the same r²SCAN+rVV10 modes of our DFT code, at constant volume.", "known_error": "They weren't checked against measurements. They leave out anharmonicity, expansion, the glass transition and the configurational entropy.", "heat_capacity_j_per_g_k": {"100 K": 0.275, "150 K": 0.36, "200 K": 0.41, "250 K": 0.441, "300 K": 0.46, "400 K": 0.481, "500 K": 0.492, "600 K": 0.498}, "vibrational_entropy_at_300_k_j_per_k_and_mole_of_atoms": 31.9, "zero_point_energy_mev_per_atom": 39.2}, "vibrations": {"method": "Our sums over the same harmonic r²SCAN+rVV10 modes and Allen–Feldman diffusivities of our DFT code, with the cells pooled. A participation ratio is 1 where all atoms share a mode's energy equally.", "known_error": "They weren't checked against measurements. In four cells of various glasses, VASP's wavenumbers agreed within about 5 cm⁻¹ (root mean square). So small a cell describes the lowest band poorly, and overstates a localised mode's participation ratio.", "columns": ["per cent of the modes", "their mean diffusivity in mm²/s", "per cent of the conductivity at 300 K", "their mean participation ratio at Γ", "per cent of the infrared intensity at Γ, by the Born charges of every cell"], "by_wavenumber_per_cm": {"0 to 50": [7.4, 0.489, 26.0, 0.41, 1.0], "50 to 100": [16.7, 0.268, 32.0, 0.44, 3.0], "100 to 150": [18.5, 0.156, 20.3, 0.42, 6.3], "150 to 200": [12.0, 0.095, 7.8, 0.32, 6.6], "200 to 250": [6.5, 0.041, 1.7, 0.11, 9.0], "250 to 300": [6.7, 0.048, 2.0, 0.1, 16.3], "300 to 350": [11.1, 0.052, 3.4, 0.14, 23.2], "350 to 400": [13.1, 0.064, 4.6, 0.18, 23.7], "400 to 450": [7.7, 0.054, 2.2, 0.14, 10.7], "450 to 500": [0.2, 0.002, 0.0, 0.03, 0.3]}}, "dielectric_response": {"method": "Perturbation theory in r²SCAN+rVV10 by our DFT code, on one shifted k-point, with the ions' part from the harmonic modes at Γ. One soft mode can dominate that part in a cell, so these are medians over every cell.", "known_error": "These weren't checked against measurements, and defect levels in a quenched cell's gap can inflate them. In 99 chalcogenide cells the electronic constant was a median 6% above that of a method in VASP, and the static one 9%. In cell 4, the program warned that the k-points may be too few for this response.", "electronic_dielectric_constant": 6.46, "static_dielectric_constant": 13.4, "mean_born_charges_e": {"Ge": 2.39, "S": -1.66}}, "run_times": ["r²SCAN+rVV10 relaxation, perturbation theory with a field and Allen–Feldman sums in our DFT code, 6 runs (100 atoms): 418 to 596 s each on 16 vCPUs (AMD EPYC)."]}